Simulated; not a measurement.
{"formula": "MnRhGe", "space_group": "P-62m", "property": "optical response and colour of a metal", "method": {"name": "r²SCAN", "program": "dft", "known_error": "In our tests on 21 metals, its reflectance near 633 nm missed the measured one by 4 percentage points in the median, but by 19 to 28 in copper, TiN and AuAl₂, and in an earlier test by 38 in VN."}, "notes": ["The spectrum is that of independent particles, without local fields or spin–orbit coupling. The free electrons' damping isn't calculated, but taken as 0.1 eV. The transitions between bands are smeared by 0.1 eV, and their lifetimes, which would smooth peaks and dips, are left out.", "A reflectance is a flat surface's at normal incidence, and the colour is that of its mirror reflection in daylight. They and ε are means over polarisations. The film is free-standing and has that mean ε, and the sunlight is AM1.5G. The sphere is far smaller than the wavelength, and a value for a range is a mean over photon energy. The dip is the lowest clear local minimum from 390 to 750 nm, and its place is only rough.", "These are the figures of the magnetic order that is given, and can change much with that order. The plasma energy and colour can be far off if the moments are false.", "The lowest plasmon is taken as the first energy at which ε₁ rises through zero with an ε₂ under 2, or under 5 if that zero is sharp. The strongest peak of energy loss can lie far higher. Over 8 eV ε₁ often grazes zero, so the plasmon can be many eV wide, and another zero could have counted. Its energy hasn't been tested against measurement.", "The remaining notes are on the crystal's structure and ground state.", "r²SCAN can give a metal moments that are too large, or that the real one lacks, and can choose the wrong order.", "r²SCAN's large moments on Mn made several metals' volumes over 5% too large in our tests."], "values": {"unscreened_plasma_energy_of_free_electrons_eV": 3.67, "least_unscreened_plasma_energy_over_polarisations_eV": 2.6, "polarisation_of_plasmon_and_onset": "along c", "lowest_plasmon_eV": 18.98, "interband_onset_eV": null, "reflectance_percent": {"450 nm": 50, "550 nm": 47, "633 nm": 47, "650 nm": 48}, "permittivity_at_633_nm": {"ε1": 5.6, "ε2": 17}, "dip_in_reflectance": {"wavelength_nm": 520, "reflectance_percent": 47}, "interband_ε2": {"0.5 eV": 22, "0.75 eV": 24, "1 eV": 32, "1.25 eV": 27, "1.5 eV": 22, "2 eV": 17, "3 eV": 19, "5 eV": 8.1}, "colour_CIELAB": {"L*": 74, "a*": 1, "b*": -3, "C*": 3}, "sunlight_absorbed_by_an_opaque_piece_percent": 46, "daylight_through_a_10_nm_film_percent": 25, "width_of_hyperbolic_range_eV": 0.13, "absorption_of_a_small_sphere_in_water_um2_per_um3": {"400 to 700 nm": 13, "700 to 1350 nm": 5.0}, "mean_interband_ε2_from_800_to_2500_nm": 26}, "structure": {"cell": {"a": 6.509, "c": 3.624}, "sites": [["Mn", "3f", 0.4081, 0, 0], ["Rh", "3g", 0.7433, 0, 0.5], ["Ge", "1a", 0, 0, 0], ["Ge", "2d", "1/3", "2/3", 0.5]], "relaxed_in": "r²SCAN", "starting_structure": "a calculated one from the Materials Project"}, "ground_state": {"method": "r²SCAN", "program": "dft", "energy_above_hull_meV_per_atom": 0, "magnetic_order": "ferromagnetic"}, "notes_on_the_results": {"notes": ["The free electrons' plasma energy is 3.67 eV (2.6 across c and 5.2 along c). The plasmon is given for light polarised along c, where the crystal conducts best. That polarisation's ε₁ first rises through zero at 1.90 eV, but with an ε₂ of 11 that is too damped to count as a plasmon. The lowest zero that is sharp, or has little loss, is the plasmon at 18.98 eV.", "Up to 8 eV, the mean ε₂ of the transitions between bands has local peaks of 32 at 1.0 eV and 20 at 2.7 eV. For light polarised along c, the ε₂ of the transitions between bands is already over 1 at 0.3 eV, the lowest energy that is looked at, so no onset is given. A clear window, in which it stays under 1 just above the plasmon, is looked for only where the plasmon lies under 5 eV.", "At 633 nm, depending on the polarisation, it reflects 49% across c and 42% along c, a contrast of 8 points by the unrounded values.", "The absorption of a small sphere of it in water has no strong, clear peak between 0.5 and 5 eV, but rises to 59 μm² per μm³ by 5 eV. The sphere's plasmon needs ε₁ near −3.5 and a small ε₂.", "From 0.59 eV to 0.72 eV the crystal is hyperbolic: ε₁ is negative for one polarisation and positive for another, and in both larger in size than ε₂. The loss matters least at 0.67 eV, where ε is 27 + 21i across c and −40 + 31i along c. Its lower end is set by the positive ε₁, and just beyond it ε is 18 + 18i across c. Its upper end is set by the negative ε₁, and just beyond it ε is −29 + 30i along c."]}, "run_times": {"this_property": ["r²SCAN single point with independent-particle optics (9 atoms, 896 k-points, 72 empty bands, spin-polarised): 43 min on 4 vCPUs (AMD EPYC)."]}}